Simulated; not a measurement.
{"title": "BH₃(g) → BH₂* + H*, at the two atoms of the upper terrace's last dimer (bare Si and bare Si) on otherwise H-covered Si(001)-2×1 with rebonded SB steps", "sort": "dissociative adsorption", "process": "epitaxy on Si from the vapour, or its doping, pretreatment or contamination", "equation": "BH₃(g) → BH₂* + H*", "surface": "H-covered Si(001)-2×1 with rebonded SB steps: a strip of the top layer, three dimers long, that repeats every eight surface spacings. The steps cross its dimer rows, and the lower terrace's first atoms are bonded to their edges. Each dangling bond bears H, except at the reacting site. The site is the two atoms of the upper terrace's last dimer (Si and Si), which are bare. What it costs to uncover a site isn't counted. In the equation, * marks a group on the surface.", "molecules": ["borane"], "series": [{"series": "dissociative adsorption, as the site changes (reaction: BH₃(g) → BH₂* + H*; crystal: Si; face: (001)-2×1 with rebonded SB steps; cover of the other sites: H)", "what_changes": "the site", "here": "at the two atoms of the upper terrace's last dimer (bare Si and bare Si)"}, {"series": "dissociative adsorption, as the reaction changes (crystal: Si; face: (001)-2×1 with rebonded SB steps; cover of the other sites: H; at the two atoms of the upper terrace's last dimer (bare Si and bare Si))", "what_changes": "the reaction", "here": "BH₃(g) → BH₂* + H*"}, {"series": "dissociative adsorption, as the cover of the other sites changes (reaction: BH₃(g) → BH₂* + H*; crystal: Si; face: (001)-2×1 with rebonded SB steps; at the two atoms of the upper terrace's last dimer (bare Si and bare Si))", "what_changes": "the cover of the other sites", "here": "H"}], "method": {"slab": "The slab has 7 atomic layers, and was built at the bulk's r²SCAN+rVV10 lattice constants. Its lowest two layers are held, as is the underside's ending of H. The top's reconstruction and cover were chosen, and weren't tested against others. For this record DFT relaxed all but the 128 held atoms of the slab's 294 (Si₂₀₄H₉₀), in a periodic cell of 15.37 by 30.75 Å at 90° (4.73 nm²) that is 25 Å high.", "dft": "Plane-wave PAW DFT in our DFT code, with a cutoff of 510 eV (around which the plane waves fade out), the single k-point (0.25, 0.25), Gaussian smearing of 0.02 eV and a dipole correction. Each gas is one molecule in a box, at the same cutoff. Structures were converged on r²SCAN+rVV10's own forces, to 0.03 eV/Å unless a doubt says otherwise, by our optimiser, in which a learned potential only chooses the next point. Each energy is then a single point with a search for lower electronic states, magnetic ones included. The values in HSE06-D3(BJ), rev-vdW-DF2 and RPBE are such single points on r²SCAN+rVV10's structures, and not those methods' own minima or saddles. RPBE has no dispersion term, so can put a state that dispersion binds, as it does a large adsorbed molecule, far too high.", "search": "Paths were searched with the potential PET-MAD (PET-MAD-S 1.6, learned from r²SCAN without spin), with D3(BJ) added. From 2 choices of reacting atoms it relaxed 107 poses with the bonds half made, tried to climb from 13 of them to saddles, and drove the bonds from 10 other starts, and found 10 paths, repeats included. 3 of the lowest paths were then tried in DFT. The record gives one that runs downhill from the gas if there is one, and otherwise the lowest, preferring those without side reactions. Each saddle has a negative curvature in DFT, and was followed down on both sides. A lower path, or another reaction altogether, may exist. Any barrier between the gas and the path's start wasn't searched for in DFT. For the product, DFT also began from a like step's form, with this step's elements put in and relaxed on a learned potential.", "clusters": "A value “on a cluster” is the slab's in HSE06-D3(BJ), plus the named method's less HSE06-D3(BJ)'s on H15BSi9, which is cut from each structure around the reacting atoms, with H on its 12 cut bonds. A gas is its own cluster. Those runs are our DFT code's, all-electron and scalar-relativistic, with the functionals in x2c-TZVPPall with added diffuse functions, and with no counterpoise correction. CCSD(T) is on restricted Hartree–Fock orbitals, with a frozen core and frozen natural orbitals, in x2c-TZVPPall, and MP2 adds the step to x2c-QZVPPall with diffuse functions, without extrapolating. Whatever the cluster leaves out, such as most of a molecule's binding by dispersion, stays the hybrid's. As a test of the cut, the change from r²SCAN+rVV10 to HSE06-D3(BJ) in the reaction energy differs by 0.05 eV between cluster and slab, or 2% of that value.", "zero_point_terms": "They are harmonic, from the vibrations of 10 atoms at and around the reacting bonds, with all the others held. Each is for r²SCAN+rVV10's own states, and needn't suit a method whose value is between others."}, "known_errors": ["This sort of step missed our check against measurements. Against 3 measured activation energies of hydrides' and HCl's sticking on Si(001) and Ge(001), with zero-point terms added and the lowest of our mechanisms for each, r²SCAN+rVV10 was off by 0.33 eV on average (98% of their mean size), and too low in each. On the same structures the error was 0.26 eV (77%) in HSE06-D3(BJ), 0.21 eV (62%) in rev-vdW-DF2, 0.19 eV (57%) in RPBE. An apparent activation energy of sticking is only a rough measure of the saddle's energy from the gas.", "In 94 random steps of this kind, a second search with two to four times the tries found a path more than 0.1 eV lower, or one with no barrier, in 6, where barriers averaged 1.0 eV. Six slower ones hadn't ended, and neither search can find a mechanism that wasn't among its routes.", "On our structures, mostly of non-metals, VASP's single points repeated 133 of r²SCAN+rVV10's barriers to 0.008 eV on average (1% of their mean size), and 159 reaction energies to 0.012 eV (1%). A finer k-mesh moved such values by under 0.01 eV on average (under 1%), and by 0.17 eV at most.", "Energies are electronic ones, extrapolated to no smearing, with no zero-point, thermal or entropy terms and no spin–orbit coupling. They hold for this slab and coverage, and the slab's size wasn't varied for this case."], "doubts": ["Some of these results are doubtful; see the notes after them."], "reacting_bonds": {"site_and_mechanism": "BH₂ goes to a surface Si atom and H to the other", "bonds_to_form": ["B295–Si3", "H296–Si4"], "bonds_to_break": ["B295–H296"]}, "outcome": "One saddle was found on the path.", "values": [{"quantity": "barrier", "definition": "The energy of the saddle less that of the path's start.", "eV": {"r²SCAN+rVV10": 0.08, "CCSD(T) on a cluster": 0.01, "HSE06-D3(BJ)": 0.08, "rev-vdW-DF2": 0.07, "RPBE": 0.07, "ωB97M-V on a cluster": 0.01}, "agreement": "The slab's 3 methods with dispersion span 0.01 eV.", "zero_point_term_to_add_eV": {"r²SCAN+rVV10": -0.04}}, {"quantity": "saddle's energy from the gas", "definition": "The energy of the saddle less that of the reactants apart. It's negative where the saddle lies below the gas's level.", "eV": {"r²SCAN+rVV10": -2.16, "CCSD(T) on a cluster": -1.89, "HSE06-D3(BJ)": -2.13, "rev-vdW-DF2": -1.96, "RPBE": -1.73, "ωB97M-V on a cluster": -2.1}, "agreement": "The slab's 3 methods with dispersion agree on the sign, and span 0.20 eV, or 9% of r²SCAN+rVV10's value. RPBE, without dispersion, has the same sign as r²SCAN+rVV10.", "zero_point_term_to_add_eV": {"r²SCAN+rVV10": 0.05}}, {"quantity": "reverse barrier", "definition": "The energy of the saddle less that of the path's end.", "eV": {"r²SCAN+rVV10": 0.03, "CCSD(T) on a cluster": 0.06, "HSE06-D3(BJ)": 0.02, "rev-vdW-DF2": 0.04, "RPBE": 0.04, "ωB97M-V on a cluster": 0.05}, "agreement": "The slab's 3 methods with dispersion span 0.02 eV.", "zero_point_term_to_add_eV": {"r²SCAN+rVV10": -0.01}}, {"quantity": "adsorption energy", "definition": "The energy of the path's start less that of the reactants apart. It's negative where the gas binds. In that state Si3–B295 formed already, though none of the step's bonds has parted. Only places near the reacting sites were searched.", "eV": {"r²SCAN+rVV10": -2.24, "CCSD(T) on a cluster": -1.9, "HSE06-D3(BJ)": -2.21, "rev-vdW-DF2": -2.03, "RPBE": -1.8, "ωB97M-V on a cluster": -2.12}, "agreement": "The slab's 3 methods with dispersion agree on the sign, and span 0.21 eV, or 9% of r²SCAN+rVV10's value. RPBE, without dispersion, has the same sign as r²SCAN+rVV10.", "zero_point_term_to_add_eV": {"r²SCAN+rVV10": 0.1}}, {"quantity": "reaction energy", "definition": "The energy of the path's end less that of the reactants apart. It's negative where the step releases energy. The product is the minimum in which this path ends, and may not be the lowest.", "eV": {"r²SCAN+rVV10": -2.18, "CCSD(T) on a cluster": -1.95, "HSE06-D3(BJ)": -2.14, "rev-vdW-DF2": -2.0, "RPBE": -1.77, "ωB97M-V on a cluster": -2.16}, "agreement": "The slab's 3 methods with dispersion agree on the sign, and span 0.18 eV, or 8% of r²SCAN+rVV10's value. RPBE, without dispersion, has the same sign as r²SCAN+rVV10.", "zero_point_term_to_add_eV": {"r²SCAN+rVV10": 0.06}}, {"quantity": "reaction energy to the lowest product found", "definition": "The same equation's energy, to the lowest product found, which DFT relaxed from a form that this or a like step had reached. This case's series take this value. Its route or site, before it relaxed: BH₂ goes to a surface Si atom and H to the other. In it Si3 is bonded to B295, Si4, Si31 and Si27; Si4 is bonded to H296, Si3, Si32 and Si28; B295 is bonded to H298, H297, Si3 and Si27; H296 is bonded to Si4.", "eV": {"r²SCAN+rVV10": -2.64, "HSE06-D3(BJ)": -2.65, "rev-vdW-DF2": -2.46, "RPBE": -2.15}, "agreement": "The slab's 3 methods with dispersion agree on the sign, and span 0.19 eV, or 7% of r²SCAN+rVV10's value. RPBE, without dispersion, has the same sign as r²SCAN+rVV10."}], "rate_constants": {"about": "log₁₀ of rates in s⁻¹ over one saddle at one site, by harmonic transition-state theory. Each takes its method's energies, and r²SCAN+rVV10's quantum vibrations of the atoms that the zero-point terms cover, with those under 50 cm⁻¹ raised to that. The spread is that of the methods with dispersion. It isn't the whole error, since tunnelling, other paths, anharmonic motion and the other atoms' entropy are left out. None is given where a barrier is too low for the theory, or from a molecule that the method binds by under 3kT. They haven't been checked against measurements, and aren't rates of growth or etching.", "tables": [{"of": "Backwards from the path's end over the saddle.", "rates": [{"celsius": 400, "log10_per_second": {"r²SCAN+rVV10": null, "CCSD(T) on a cluster": 12.1, "HSE06-D3(BJ)": null, "rev-vdW-DF2": null, "RPBE": 12.2, "ωB97M-V on a cluster": 12.2}}, {"celsius": 600, "log10_per_second": {"r²SCAN+rVV10": null, "CCSD(T) on a cluster": 12.2, "HSE06-D3(BJ)": null, "rev-vdW-DF2": null, "RPBE": 12.3, "ωB97M-V on a cluster": 12.2}}, {"celsius": 800, "log10_per_second": {"r²SCAN+rVV10": null, "CCSD(T) on a cluster": 12.3, "HSE06-D3(BJ)": null, "rev-vdW-DF2": null, "RPBE": 12.4, "ωB97M-V on a cluster": 12.3}}, {"celsius": 1000, "log10_per_second": {"r²SCAN+rVV10": null, "CCSD(T) on a cluster": 12.3, "HSE06-D3(BJ)": null, "rev-vdW-DF2": null, "RPBE": 12.4, "ωB97M-V on a cluster": 12.3}}]}]}, "states": {"about": "All of these are r²SCAN+rVV10's, unless a key names another method. An atom's number is its place in the cell, and a bonded neighbour is any atom within about 1.3 times the sum of the covalent radii, which at a saddle can be a mere contact. Energies count from the surface before the step, with any arriving gas far away. An imaginary wavenumber is from DFT's curvature along a direction that the optimiser's model gave, so its size is a lower limit. Stiff vibrations are the harmonic ones above 1300 cm⁻¹, of the atoms around the reacting bonds alone. Bader's charges are left out where their basins were doubtful, and on a slab with covalent bonds between like atoms, where their signs can mislead. Löwdin's are on another scale, and are too positive by the electrons that their orbitals miss, as their mean shows. Atoms' moments are Hirshfeld's. A slab's gap and edges are those of the whole thin slab at its k-points, surface states and underside included, so they aren't the material's own. Those points omit Γ, so they can overstate even the slab's gap, and serve only to compare states. Where a molecule has no bound empty level, its LUMO is a state of its box. The dipole is the whole cell's, and is positive where its positive end is on top.", "in_order": [{"state": "the surface before the step", "is": "a minimum", "bonded_neighbours_Å": {"Si3": "Si4 2.25, Si27 2.40, Si31 2.41", "Si4": "Si3 2.25, Si32 2.42, Si28 2.43"}, "loewdin_charges_e": {"Si3": 0.1, "Si4": -0.06, "mean of all atoms": 0.04}, "moments_muB": {"cell": 0.0, "Si4": -0.17, "Si3": 0.15}, "gap_eV": {"r²SCAN+rVV10": 0.88, "HSE06-D3(BJ)": 1.2}, "band_edges_from_the_vacuum_eV": {"r²SCAN+rVV10": {"highest_filled": -4.82, "lowest_empty": -3.94}, "HSE06-D3(BJ)": {"highest_filled": -4.94, "lowest_empty": -3.75}}, "dipole_e_Å": 0.43}, {"state": "the arriving gas", "is": "a molecule of BH₃", "lengths_Å": {"B295–H296": 1.19}, "stiff_vibrations_per_cm": [2560, 2691, 2692], "bonded_neighbours_Å": {"B295": "H297 1.19, H298 1.19, H296 1.19", "H296": "B295 1.19"}, "loewdin_charges_e": {"B295": 0.02, "H296": 0.06, "mean of all atoms": 0.05}, "homo_lumo_gap_eV": {"r²SCAN+rVV10": 6.27, "HSE06-D3(BJ)": 7.17}}, {"state": "the path's start", "is": "a minimum", "energy_eV": -2.24, "lengths_Å": {"B295–Si3": 2.04, "H296–Si4": 1.61, "B295–H296": 1.42}, "stiff_vibrations_per_cm": [1322, 1686, 2522, 2614], "bonded_neighbours_Å": {"Si3": "B295 2.04, Si4 2.35, Si27 2.43, Si31 2.43", "Si4": "H296 1.61, B295 2.29, Si3 2.35, Si28 2.43, Si32 2.43", "B295": "H297 1.20, H298 1.20, H296 1.42, Si3 2.04, Si4 2.29", "H296": "B295 1.42, Si4 1.61"}, "loewdin_charges_e": {"Si3": 0.16, "Si4": 0.3, "B295": -0.48, "H296": 0.09, "mean of all atoms": 0.04}, "gap_eV": {"r²SCAN+rVV10": 1.4, "HSE06-D3(BJ)": 1.83}, "dipole_e_Å": 0.32, "other_bonds_since_the_reactants": "Si4–B295 formed"}, {"state": "the saddle", "is": "a saddle", "energy_eV": -2.16, "lengths_Å": {"B295–Si3": 1.98, "H296–Si4": 1.52, "B295–H296": 1.94}, "angles_deg": {"H296–B295–Si3": 103, "B295–H296–Si4": 91}, "imaginary_wavenumber_per_cm": 277, "stiff_vibrations_per_cm": [2016, 2556, 2646], "bonded_neighbours_Å": {"Si3": "B295 1.98, Si4 2.42, Si27 2.44, Si31 2.44", "Si4": "H296 1.52, Si3 2.42, Si28 2.43, Si32 2.44, B295 2.48", "B295": "H297 1.19, H298 1.20, Si3 1.98, Si4 2.48", "H296": "Si4 1.52"}, "loewdin_charges_e": {"Si3": 0.18, "Si4": 0.22, "B295": -0.34, "H296": 0.02, "mean of all atoms": 0.04}, "gap_eV": {"r²SCAN+rVV10": 1.43, "HSE06-D3(BJ)": 1.86}, "dipole_e_Å": 0.35}, {"state": "the path's end", "is": "a minimum", "energy_eV": -2.18, "lengths_Å": {"B295–Si3": 1.95, "H296–Si4": 1.5, "B295–H296": 2.46}, "stiff_vibrations_per_cm": [2123, 2560, 2649], "bonded_neighbours_Å": {"Si3": "B295 1.95, Si27 2.44, Si31 2.45, Si4 2.49", "Si4": "H296 1.50, Si28 2.44, Si32 2.45, Si3 2.49", "B295": "H297 1.19, H298 1.20, Si3 1.95", "H296": "Si4 1.50"}, "loewdin_charges_e": {"Si3": 0.21, "Si4": 0.2, "B295": -0.3, "H296": -0.02, "mean of all atoms": 0.04}, "gap_eV": {"r²SCAN+rVV10": 1.43, "HSE06-D3(BJ)": 1.86}, "dipole_e_Å": 0.36}]}, "structures": {"about": "Positions in Å of the reacting groups and the atoms that hold them, with the vacuum along +z. The slab is periodic in its plane, so two bonded atoms may be printed a cell apart. The minima and saddles are r²SCAN+rVV10's.", "the path's start": "Si3 8.37 15.08 14.87; Si4 10.70 15.09 14.67; Si27 7.76 13.12 13.58; Si28 11.47 13.08 13.56; Si31 7.80 17.20 13.82; Si32 11.42 17.25 13.80; B295 9.47 15.10 16.59; H296 10.85 15.09 16.28; H297 9.47 14.07 17.21; H298 9.47 16.15 17.17", "the saddle": "Si3 8.36 15.08 14.89; Si4 10.78 15.08 14.79; Si27 7.76 13.12 13.57; Si28 11.46 13.10 13.56; Si31 7.81 17.20 13.81; Si32 11.41 17.22 13.80; B295 9.18 15.08 16.69; H296 11.08 15.08 16.29; H297 9.34 14.05 17.27; H298 9.34 16.13 17.25", "the path's end": "Si3 8.34 15.07 14.90; Si4 10.83 15.08 14.87; Si27 7.76 13.12 13.57; Si28 11.46 13.12 13.56; Si31 7.81 17.20 13.80; Si32 11.41 17.20 13.80; B295 8.94 15.09 16.75; H296 11.36 15.08 16.28; H297 9.15 14.07 17.34; H298 9.16 16.13 17.29"}, "notes_on_the_results": {"doubts": ["The program warned of the lowest product in HSE06-D3(BJ) (dispersion reference change)."]}, "run_times": ["relaxations with the learned potential PET-MAD and D3(BJ) (294 atoms): 118 s on 8 vCPUs (AMD EPYC).", "search for the step's paths with the learned potential PET-MAD and D3(BJ) (298 atoms): 2,242 s on 16 vCPUs (Intel Xeon).", "r²SCAN+rVV10 relaxation in our DFT code, with the learned potential PET-MAD choosing the steps, 4 runs (294 to 298 atoms): 231 to 384 s each on 16 vCPUs (AMD EPYC, AMD EPYC 9755).", "a run of our DFT code that needed more memory, 10 runs (294 to 298 atoms): 226 to 803 s each on 16 vCPUs (AMD EPYC, AMD EPYC 9755, Intel Xeon).", "r²SCAN+rVV10 single point in our DFT code, with a search for lower electronic states, 7 runs (294 to 298 atoms): 285 to 941 s each on 32 vCPUs (AMD EPYC, AMD EPYC 9755).", "r²SCAN+rVV10 relaxation of a molecule in our DFT code, with the learned potential PET-MAD choosing the steps (4 atoms): 18 s on 8 vCPUs (AMD EPYC).", "r²SCAN+rVV10 single point of a molecule in our DFT code, with a search for lower electronic states (4 atoms): 20 s on 8 vCPUs (AMD EPYC).", "r²SCAN+rVV10 search for saddles and their ends in our DFT code, with the learned potential PET-MAD choosing the steps (298 atoms): 4,588 s on 16 vCPUs (AMD EPYC).", "rev-vdW-DF2 single point in our DFT code, with a search for lower electronic states, 2 runs (294 to 298 atoms): 273 to 308 s each on 32 vCPUs (AMD EPYC, AMD EPYC 9755).", "RPBE single point in our DFT code, with a search for lower electronic states, 2 runs (294 to 298 atoms): 442 to 599 s each on 16 vCPUs (AMD EPYC 9755, Intel Xeon).", "HSE06-D3(BJ) single point in our DFT code, with a search for lower electronic states, 2 runs (294 to 298 atoms): 49 to 80 s each on one H100.", "ωB97M-V single point in our DFT code, with a search for lower electronic states (298 atoms): 225 s on one H100.", "rev-vdW-DF2 single point of a molecule in our DFT code, with a search for lower electronic states (4 atoms): 9 s on 8 vCPUs (AMD EPYC).", "RPBE single point of a molecule in our DFT code, with a search for lower electronic states (4 atoms): 6 s on 8 vCPUs (AMD EPYC).", "HSE06-D3(BJ) single point of a molecule in our DFT code, with a search for lower electronic states (4 atoms): 12 s on 8 vCPUs (AMD EPYC).", "rev-vdW-DF2 single points on 3 structures in our DFT code, with a search for lower electronic states (298 atoms): 518 s on 32 vCPUs (AMD EPYC).", "RPBE single points on 3 structures in our DFT code, with a search for lower electronic states (298 atoms): 687 s on 16 vCPUs (AMD EPYC).", "HSE06-D3(BJ) single points on 3 structures in our DFT code, with a search for lower electronic states (298 atoms): 133 s on one H200.", "r²SCAN+rVV10 force constants by finite differences in our DFT code, 4 runs (294 to 298 atoms): 1,394 to 3,227 s each on 16 vCPUs (AMD EPYC, Intel Xeon).", "r²SCAN+rVV10 force constants by finite differences in our DFT code (4 atoms): 39 s on 8 vCPUs (AMD EPYC).", "single points of a molecule or a capped cluster in HSE06-D3(BJ), ωB97M-V, r²SCAN+rVV10, in a triple-zeta basis, in our DFT code, 5 runs (4 to 25 atoms): 3 to 50 s each on 8 vCPUs (AMD EPYC, Intel Xeon).", "CCSD(T) of a molecule or a capped cluster in a triple-zeta basis, with MP2 in a quadruple-zeta one, in our DFT code, 4 runs (21 to 25 atoms): 117 to 234 s each on 32 vCPUs (AMD EPYC, Intel Xeon).", "CCSD(T) of a molecule or a capped cluster in a triple-zeta basis, with MP2 in a quadruple-zeta one, in our DFT code (4 atoms): 4 s on 8 vCPUs (AMD EPYC)."]}